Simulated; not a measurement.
{"subject": "A step of wet etching: the Si–O bond of Si(OSi(OH)₃)F₂–OSi(OH)₃, attacked in water by HF with H₃O⁺, with 3 further water molecules", "context": "The cluster is a free molecule that stands for one site of SiO₂, with no lattice to hold it. The etchant is met in acidified HF. Clusters and etchants are crossed systematically, so this needn't be a workable etch, and one step's rate isn't a film's etch rate.", "cluster_smiles": "O[Si](O)(O)O[Si:1](F)(F)[O:2][Si](O)(O)O", "etchant_smiles": "[FH:3].[OH3+]", "numbered_atoms": "1 is the centre, 2 leaves it, and 3 or an atom like it attacks. Protons on N, O, S and halogens are free to move, so the names are of the starting forms.", "total_charge": 1, "method": {"search": "A learned potential (OrbMol-v2), with a correction for the solvent that we fitted to DFT, searched at random for the complexes, intermediates and saddles, with protons passing directly or by way of the other molecules. It kept only paths on which the named etchant breaks the named bond, though a water may bind the centre too, and which leave the cluster's other bonds whole. So an attack by another of the molecules, on another bond or on a capping group may be faster. Most of that search ran on a quicker network that we taught to copy the potential, which then refined the lowest. All structures are closed shells, so no path by way of radicals, or of the solid's own electrons and holes, was searched.", "structures_and_vibrations": "B3LYP-D4 in PySCF, in a C-PCM continuum of water with SMD's radii (but at least 2 Å for metals), then converged the lowest candidates, followed each saddle downhill to both its ends by relaxations in short steps, and gave the vibrations, by differences of its forces. Its basis is def2-SVP on H to F, and def2-TZVP on heavier atoms without the main groups' f functions, with diffuse functions on N, chalcogens and halogens. Every structure, vibration and energy here is from DFT or beyond. ", "energies": "Final energies are single points by PySCF, in the def2-TZVPD basis with density fitting, in SMD's continuum of water at 25 °C, with SMD18's radii for Br and I and at least 2 Å for each metal. Elements past Kr have def2's scalar-relativistic core potentials, and there is no other relativity, no spin–orbit coupling and no counterpoise correction. The second continuum is C-PCM, with 1.2 times the van der Waals radii (1.32 Å for H, and at least 2.4 Å for metals) and no surface tensions. The values in a vacuum are on the same structures. There most ions with two or more negative charges don't bind their last electrons, which only the basis holds in. CCSD(T) is a composite estimate of its basis limit in a vacuum, with ωB97M-V's solvation energy added: Hartree–Fock in quadruple zeta, MP2's correlation extrapolated from triple and quadruple zeta (both by PySCF), and Psi4's DLPNO-CCSD(T) less its local MP2 in triple zeta, with its normal cut-offs, but for a tight one on pairs and looser ones on triples. The bases are jun-cc-pV(n+d)Z for H, B to F and Al to Cl, cc-pwCVnZ for the d block, and aug-cc-pwCVnZ less its highest diffuse shell for the heavier p block, with core potentials from Cu on. The d block's outer cores and the heavier p block's d shells are correlated, and other cores are frozen. On 14 small reactions of ours, the local approximation was 0.014 eV (0.6% of their mean size) from canonical CCSD(T) on average, and at most 0.04 eV (3%), and bound every complex a little too weakly.", "charges_and_bond_orders": "Charges, Wiberg's bond orders (both in intrinsic atomic orbitals) and frontier levels are ωB97M-V's in SMD. Atoms are numbered by their lines in that point's own structure, and angles are in degrees.", "free_energies": "A free energy adds to each method's energy the zero-point and thermal terms of a rigid rotor and harmonic oscillator, with Grimme's free-rotor entropy for soft modes, at 1 mol/L. Each state is the lowest arrangement that was found for it, with no symmetry number or entropy of conformers, so values are for one bond. Changes of conformer and of hydrogen bonds, the moves of protons away from an intermediate's centre or within the reactants' and products' complexes, and a metal's uptake of water are all taken to be fast.", "barriers_and_rates": "The barrier is the largest rise in free energy along the path, from the separate reactants, their complex, or any intermediate that is reached before that rise's top. B3LYP-D4, with estimated thermal terms, judges which minima off the path are so reached. But where such a minimum seemed deep enough to raise the barrier, and its way in lay within about 30 kJ/mol of that top, ωB97M-V at 25 °C settles it for all methods. Every method's barrier is along the path that is lowest by ωB97M-V, which needn't be its own lowest. Rates are Eyring's, with no tunnelling or recrossing. The continuum is that of pure water at 25 °C at every temperature, which is a rough stand-in for a hot or concentrated bath, and its own entropy is counted in the energy. Bringing molecules together costs a gas's entropy here, so a barrier from the separate reactants probably grows too fast with temperature, by roughly 15 kJ/mol in 100 K, and these rates give no reliable activation energy."}, "known_errors": "These calculations missed their check against measurements, in every method. On 31 measured rates of molecules in water, ωB97M-V's barriers are 13 kJ/mol (17%) off on average, which is over a hundredfold in rate. It orders 49 of 53 clearly different pairs of molecules' rates rightly, but its differences are about as far off as the measured ones are large. Against 19 etch rates of Si, Ge and their compounds, each taken as one site's barrier, it's 27 kJ/mol (30%) off, and orders only 16 of 21 clear pairs rightly, so it doesn't predict selectivities. Its 22 activation energies are 30 kJ/mol (51%) too low on average. No molecule tested an oxidation, fluoride's attack on Si, or any bond of Si or Ge but Si–O, and nothing tested HfO₂, ZrO₂, a low-k film or any III–V compound but AlN. For Si–O bonds, ωB97M-V's barriers are 13 kJ/mol (19%) too high on average for four methylsiloxanes with H₃O⁺ and OH⁻, but 30 (30%) too low against six etch rates of silica. In our own tests, three new searches in place of the one, with an earlier and less thorough way of following them up, moved 102 barriers by 4 kJ/mol (6%) on average, 13 of them by over 10, and by at most 26. Converging and vibrating the structures again in a triple-zeta basis on every atom moved 21 smaller cases' barriers by 1.2 kJ/mol (1.4%) on average, and by at most 4. The forces leave out the grid's response. Adding it, on a finer grid, moved 34 structures' free energies by 0.3 kJ/mol on average (0.4% of a typical barrier), and by at most 3.", "separate_reactants": {"about": "The zero of every level is the cluster alone at 1 mol/L, and the etchant together with its waters at 1 mol/L, each in the continuum. That leaves out the coming together of HF and H₃O⁺ from a dilute bath, whose free energy is +21 kJ/mol by ωB97M-V at 1 mol/L, from three waters round each.", "cluster": {"centre": "Si6", "centre's_charge": 2.1, "centre's_neighbours": [{"atoms": "Si6–O9", "group": "O(Si), which leaves", "length_ang": 1.601, "bond_order": 0.76, "charge": -1.02, "hydrogen_bonds_accepted": 0}, {"atoms": "Si6–O5", "group": "O(Si)", "length_ang": 1.601, "bond_order": 0.76, "charge": -1.02, "hydrogen_bonds_accepted": 0, "angle_from_the_leaving_atom": 112}, {"atoms": "Si6–F7", "group": "F", "length_ang": 1.59, "bond_order": 0.66, "charge": -0.57, "hydrogen_bonds_accepted": 0, "angle_from_the_leaving_atom": 110}, {"atoms": "Si6–F8", "group": "F", "length_ang": 1.59, "bond_order": 0.66, "charge": -0.57, "hydrogen_bonds_accepted": 0, "angle_from_the_leaving_atom": 110}], "highest_filled_eV": -11.694, "lowest_empty_eV": 0.412}, "etchant_with_its_waters": {"molecules": "HF + H₃O⁺ + 3 H₂O", "highest_filled_eV": -12.274, "imaginary_modes_counted_as_real_per_cm": ["30i"]}}, "mechanism": "associative: the centre takes a new group, and the bond breaks afterwards", "lowest_path_found": [{"point": "the reactants' complex", "molecules": "Si₃H₆O₈F₂ + F⁻ + 2 H₃O⁺ + 2 H₂O", "free_energy_at_25_C_kJ_per_mol": {"ωB97M-V": 18.5, "PBE0-D3(BJ)": 11.0, "r²SCAN-D4": 12.0, "LC-ωPBE-D3(BJ)": 18.8, "ωB97M-V in C-PCM": 27.8}, "energy_without_thermal_terms_by_ωB97M-V_kJ_per_mol": -56.6, "centre": "Si6", "centre's_charge": 2.09, "centre's_neighbours": [{"atoms": "Si6–O9", "group": "O(Si), which leaves", "length_ang": 1.595, "bond_order": 0.77, "charge": -1.02, "hydrogen_bonds_accepted": 0}, {"atoms": "Si6–O5", "group": "O(Si)", "length_ang": 1.59, "bond_order": 0.77, "charge": -1.02, "hydrogen_bonds_accepted": 0, "angle_from_the_leaving_atom": 114}, {"atoms": "Si6–F7", "group": "F", "length_ang": 1.589, "bond_order": 0.66, "charge": -0.57, "hydrogen_bonds_accepted": 0, "angle_from_the_leaving_atom": 110}, {"atoms": "Si6–F8", "group": "F", "length_ang": 1.603, "bond_order": 0.63, "charge": -0.56, "hydrogen_bonds_accepted": 1, "angle_from_the_leaving_atom": 109}]}, {"point": "saddle 1", "what": "Between the two ends of its descents, Si6–F14 forms and H25 moves from F14 to O16.", "unstable_mode_per_cm": "199i", "that_mode_mostly_changes": ["Si6–F14"], "free_energy_at_25_C_kJ_per_mol": {"ωB97M-V": 46.8, "PBE0-D3(BJ)": 47.6, "r²SCAN-D4": 42.8, "LC-ωPBE-D3(BJ)": 52.1, "ωB97M-V in C-PCM": 53.8}, "energy_without_thermal_terms_by_ωB97M-V_kJ_per_mol": -34.5, "centre": "Si6", "centre's_charge": 2.04, "centre's_neighbours": [{"atoms": "Si6–O9", "group": "O(Si), which leaves", "length_ang": 1.616, "bond_order": 0.72, "charge": -1.01, "hydrogen_bonds_accepted": 0}, {"atoms": "Si6–O5", "group": "O(Si)", "length_ang": 1.611, "bond_order": 0.72, "charge": -1.02, "hydrogen_bonds_accepted": 0, "angle_from_the_leaving_atom": 118}, {"atoms": "Si6–F7", "group": "F", "length_ang": 1.598, "bond_order": 0.65, "charge": -0.57, "hydrogen_bonds_accepted": 0, "angle_from_the_leaving_atom": 117}, {"atoms": "Si6–F8", "group": "F", "length_ang": 1.633, "bond_order": 0.59, "charge": -0.61, "hydrogen_bonds_accepted": 0, "angle_from_the_leaving_atom": 100}, {"atoms": "Si6–F14", "group": "F", "length_ang": 2.241, "bond_order": 0.2, "charge": -0.6, "hydrogen_bonds_accepted": 2, "angle_from_the_leaving_atom": 83}], "other_changing_bonds": [{"atoms": "F14–H25", "length_ang": 1.35, "bond_order": 0.24}, {"atoms": "O16–H25", "length_ang": 1.067, "bond_order": 0.58}]}, {"point": "intermediate 1", "what": "an adduct", "molecules": "Si₃H₆O₈F₃⁻ + 2 H₃O⁺ + 2 H₂O", "free_energy_at_25_C_kJ_per_mol": {"ωB97M-V": 23.5, "PBE0-D3(BJ)": 25.9, "r²SCAN-D4": 22.1, "LC-ωPBE-D3(BJ)": 26.3, "ωB97M-V in C-PCM": 35.2}, "energy_without_thermal_terms_by_ωB97M-V_kJ_per_mol": -57.1, "centre": "Si6", "centre's_charge": 2.02, "centre's_neighbours": [{"atoms": "Si6–O9", "group": "O(Si), which leaves", "length_ang": 1.648, "bond_order": 0.68, "charge": -1.02, "hydrogen_bonds_accepted": 0}, {"atoms": "Si6–O5", "group": "O(Si)", "length_ang": 1.637, "bond_order": 0.67, "charge": -1.02, "hydrogen_bonds_accepted": 0, "angle_from_the_leaving_atom": 120}, {"atoms": "Si6–F7", "group": "F", "length_ang": 1.705, "bond_order": 0.5, "charge": -0.61, "hydrogen_bonds_accepted": 1, "angle_from_the_leaving_atom": 91}, {"atoms": "Si6–F8", "group": "F", "length_ang": 1.625, "bond_order": 0.62, "charge": -0.59, "hydrogen_bonds_accepted": 0, "angle_from_the_leaving_atom": 120}, {"atoms": "Si6–F14", "group": "F", "length_ang": 1.769, "bond_order": 0.44, "charge": -0.59, "hydrogen_bonds_accepted": 1, "angle_from_the_leaving_atom": 90}]}, {"point": "saddle 2", "what": "Between the two ends of its descents, H29 moves from O16 to O9.", "unstable_mode_per_cm": "332i", "that_mode_mostly_changes": ["O16–H29", "O9–H29"], "free_energy_at_25_C_kJ_per_mol": {"ωB97M-V": 33.4, "PBE0-D3(BJ)": 36.6, "r²SCAN-D4": 30.9, "LC-ωPBE-D3(BJ)": 36.4, "ωB97M-V in C-PCM": 42.5}, "energy_without_thermal_terms_by_ωB97M-V_kJ_per_mol": -36.3, "note": "By ωB97M-V, with the thermal terms, it lies under a neighbouring minimum, and so is no barrier from that side.", "centre": "Si6", "centre's_charge": 2.04, "centre's_neighbours": [{"atoms": "Si6–O9", "group": "OH(Si), which leaves", "length_ang": 1.857, "bond_order": 0.43, "charge": -0.9, "hydrogen_bonds_accepted": 0}, {"atoms": "Si6–O5", "group": "O(Si)", "length_ang": 1.634, "bond_order": 0.68, "charge": -1.02, "hydrogen_bonds_accepted": 0, "angle_from_the_leaving_atom": 88}, {"atoms": "Si6–F7", "group": "F", "length_ang": 1.669, "bond_order": 0.56, "charge": -0.62, "hydrogen_bonds_accepted": 0, "angle_from_the_leaving_atom": 177}, {"atoms": "Si6–F8", "group": "F", "length_ang": 1.62, "bond_order": 0.62, "charge": -0.58, "hydrogen_bonds_accepted": 0, "angle_from_the_leaving_atom": 88}, {"atoms": "Si6–F14", "group": "F", "length_ang": 1.631, "bond_order": 0.59, "charge": -0.58, "hydrogen_bonds_accepted": 1, "angle_from_the_leaving_atom": 86}], "other_changing_bonds": [{"atoms": "O9–H29", "length_ang": 1.158, "bond_order": 0.46}, {"atoms": "O16–H29", "length_ang": 1.264, "bond_order": 0.36}]}, {"point": "intermediate 2", "what": "an adduct", "molecules": "Si₃H₇O₈F₃ + H₃O⁺ + 3 H₂O", "free_energy_at_25_C_kJ_per_mol": {"ωB97M-V": 37.6, "PBE0-D3(BJ)": 41.8, "r²SCAN-D4": 37.4, "LC-ωPBE-D3(BJ)": 44.7, "ωB97M-V in C-PCM": 45.0}, "energy_without_thermal_terms_by_ωB97M-V_kJ_per_mol": -42.2, "centre": "Si6", "centre's_charge": 2.06, "centre's_neighbours": [{"atoms": "Si6–O9", "group": "OH(Si), which leaves", "length_ang": 1.974, "bond_order": 0.34, "charge": -0.85, "hydrogen_bonds_accepted": 0}, {"atoms": "Si6–O5", "group": "O(Si)", "length_ang": 1.615, "bond_order": 0.72, "charge": -1.02, "hydrogen_bonds_accepted": 0, "angle_from_the_leaving_atom": 90}, {"atoms": "Si6–F7", "group": "F", "length_ang": 1.648, "bond_order": 0.58, "charge": -0.62, "hydrogen_bonds_accepted": 0, "angle_from_the_leaving_atom": 173}, {"atoms": "Si6–F8", "group": "F", "length_ang": 1.619, "bond_order": 0.61, "charge": -0.58, "hydrogen_bonds_accepted": 0, "angle_from_the_leaving_atom": 83}, {"atoms": "Si6–F14", "group": "F", "length_ang": 1.614, "bond_order": 0.62, "charge": -0.58, "hydrogen_bonds_accepted": 0, "angle_from_the_leaving_atom": 83}]}, {"point": "saddle 3", "what": "Between the two ends of its descents, Si6–O9 breaks.", "unstable_mode_per_cm": "92i", "that_mode_mostly_changes": ["Si6–O9"], "free_energy_at_25_C_kJ_per_mol": {"ωB97M-V": 34.7, "PBE0-D3(BJ)": 38.5, "r²SCAN-D4": 35.5, "LC-ωPBE-D3(BJ)": 41.5, "ωB97M-V in C-PCM": 35.1}, "energy_without_thermal_terms_by_ωB97M-V_kJ_per_mol": -41.0, "note": "By ωB97M-V, with the thermal terms, it lies under a neighbouring minimum, and so is no barrier from that side.", "centre": "Si6", "centre's_charge": 2.08, "centre's_neighbours": [{"atoms": "Si6–O9", "group": "OH(Si), which leaves", "length_ang": 2.124, "bond_order": 0.27, "charge": -0.86, "hydrogen_bonds_accepted": 0}, {"atoms": "Si6–O5", "group": "O(Si)", "length_ang": 1.599, "bond_order": 0.74, "charge": -1.02, "hydrogen_bonds_accepted": 0, "angle_from_the_leaving_atom": 88}, {"atoms": "Si6–F7", "group": "F", "length_ang": 1.633, "bond_order": 0.59, "charge": -0.61, "hydrogen_bonds_accepted": 0, "angle_from_the_leaving_atom": 173}, {"atoms": "Si6–F8", "group": "F", "length_ang": 1.61, "bond_order": 0.62, "charge": -0.57, "hydrogen_bonds_accepted": 0, "angle_from_the_leaving_atom": 81}, {"atoms": "Si6–F14", "group": "F", "length_ang": 1.603, "bond_order": 0.64, "charge": -0.57, "hydrogen_bonds_accepted": 0, "angle_from_the_leaving_atom": 81}]}, {"point": "the products' complex", "molecules": "Si₂H₃O₄F₃ + SiH₄O₄ + H₃O⁺ + 3 H₂O", "free_energy_at_25_C_kJ_per_mol": {"ωB97M-V": 21.8, "PBE0-D3(BJ)": 24.8, "r²SCAN-D4": 20.4, "LC-ωPBE-D3(BJ)": 31.1, "ωB97M-V in C-PCM": 22.4}, "energy_without_thermal_terms_by_ωB97M-V_kJ_per_mol": -51.3, "centre": "Si6", "centre's_charge": 2.13, "centre's_neighbours": [{"atoms": "Si6–O9", "group": "OH(Si), which leaves", "length_ang": 2.876, "bond_order": 0.05, "charge": -0.9, "hydrogen_bonds_accepted": 0}, {"atoms": "Si6–O5", "group": "O(Si)", "length_ang": 1.582, "bond_order": 0.78, "charge": -1.02, "hydrogen_bonds_accepted": 0}, {"atoms": "Si6–F7", "group": "F", "length_ang": 1.592, "bond_order": 0.65, "charge": -0.57, "hydrogen_bonds_accepted": 0}, {"atoms": "Si6–F8", "group": "F", "length_ang": 1.584, "bond_order": 0.66, "charge": -0.56, "hydrogen_bonds_accepted": 0}, {"atoms": "Si6–F14", "group": "F", "length_ang": 1.583, "bond_order": 0.66, "charge": -0.56, "hydrogen_bonds_accepted": 0}]}], "barrier": {"at_25_C_kJ_per_mol": {"ωB97M-V": 46.8, "PBE0-D3(BJ)": 47.6, "r²SCAN-D4": 42.8, "LC-ωPBE-D3(BJ)": 52.1, "ωB97M-V in C-PCM": 53.8}, "range_over_the_methods_kJ_per_mol": 11.0, "that_range_as_percent_of_ωB97M-V's_barrier": 24, "by_ωB97M-V_it_runs": "from the separate reactants to saddle 1", "its_parts_by_ωB97M-V_kJ_per_mol": {"energy_in_a_vacuum": -16.5, "the_continuum": -18.0, "zero_point_energy": 19.0, "thermal_enthalpy": -3.5, "minus_T_times_entropy": 65.8}, "the_same_rise_by_the_structures'_B3LYP-D4_kJ_per_mol": 32.4}, "rates": [{"celsius": 25, "barrier_by_ωB97M-V_kJ_per_mol": 46.8, "log10_of_the_rate_per_second_with_1_mol_per_L_of_etchant_with_its_parts_together": {"ωB97M-V": 4.6, "PBE0-D3(BJ)": 4.4, "r²SCAN-D4": 5.3, "LC-ωPBE-D3(BJ)": 3.7, "ωB97M-V in C-PCM": 3.4}}, {"celsius": 80, "barrier_by_ωB97M-V_kJ_per_mol": 58.9, "log10_of_the_rate_per_second_with_1_mol_per_L_of_etchant_with_its_parts_together": {"ωB97M-V": 4.1, "PBE0-D3(BJ)": 4.0, "r²SCAN-D4": 4.7, "LC-ωPBE-D3(BJ)": 3.4, "ωB97M-V in C-PCM": 3.1}}], "another_path": {"mechanism": "associative: the centre takes a new group, and the bond breaks afterwards", "points": ["the reactants' complex", "saddle 1", "intermediate 1", {"point": "saddle 4", "what": "Between the two ends of its descents, Si6–O9 breaks and H25 moves from O16 to O9.", "unstable_mode_per_cm": "534i", "that_mode_mostly_changes": ["O16–H25", "O9–H25"], "free_energy_at_25_C_kJ_per_mol": {"ωB97M-V": 37.3, "PBE0-D3(BJ)": 39.0, "r²SCAN-D4": 32.5, "LC-ωPBE-D3(BJ)": 39.9, "ωB97M-V in C-PCM": 48.9}, "energy_without_thermal_terms_by_ωB97M-V_kJ_per_mol": -33.2, "centre": "Si6", "centre's_charge": 2.04, "centre's_neighbours": [{"atoms": "Si6–O9", "group": "OH(Si), which leaves", "length_ang": 1.9, "bond_order": 0.4, "charge": -0.91, "hydrogen_bonds_accepted": 0}, {"atoms": "Si6–O5", "group": "O(Si)", "length_ang": 1.628, "bond_order": 0.7, "charge": -1.02, "hydrogen_bonds_accepted": 0, "angle_from_the_leaving_atom": 92}, {"atoms": "Si6–F7", "group": "F", "length_ang": 1.661, "bond_order": 0.56, "charge": -0.62, "hydrogen_bonds_accepted": 0, "angle_from_the_leaving_atom": 174}, {"atoms": "Si6–F8", "group": "F", "length_ang": 1.628, "bond_order": 0.6, "charge": -0.58, "hydrogen_bonds_accepted": 0, "angle_from_the_leaving_atom": 86}, {"atoms": "Si6–F14", "group": "F", "length_ang": 1.62, "bond_order": 0.61, "charge": -0.59, "hydrogen_bonds_accepted": 0, "angle_from_the_leaving_atom": 85}], "other_changing_bonds": [{"atoms": "O9–H25", "length_ang": 1.191, "bond_order": 0.42}, {"atoms": "O16–H25", "length_ang": 1.23, "bond_order": 0.4}]}, "the products' complex"], "barrier_at_25_C_kJ_per_mol": {"ωB97M-V": 46.8, "PBE0-D3(BJ)": 47.6, "r²SCAN-D4": 42.8, "LC-ωPBE-D3(BJ)": 52.1, "ωB97M-V in C-PCM": 53.8}}, "net_reaction": {"about": "That bond's reaction with the neutral reagent, between separate molecules in the continuum with no explicit water, each at 1 mol/L but for water, which is pure. Against eight measured equilibria, ωB97M-V's net reactions are 28 kJ/mol (109%) too favourable for the four in which HF replaces a borate's OH, and 6 (47%) off on average for the rest. Against the NBS tables (Wagman et al., J. Phys. Chem. Ref. Data 11, Suppl. 2, 1982), ωB97M-V in SMD hydrates a lone HF 14 kJ/mol (43%) too weakly, and a water 4 kJ/mol (16%) too strongly, which by itself makes the side with HF too high.", "smiles": "F + O[Si](O)(O)O[Si](F)(F)O[Si](O)(O)O >> O[Si](O)(O)O + O[Si](O)(O)O[Si](F)(F)F", "free_energy_at_25_C_kJ_per_mol": {"ωB97M-V": -17.3, "PBE0-D3(BJ)": -13.8, "r²SCAN-D4": -18.5, "LC-ωPBE-D3(BJ)": -13.8, "CCSD(T)": -19.0, "ωB97M-V in C-PCM": -12.8}, "energy_without_thermal_terms_by_ωB97M-V_kJ_per_mol": 5.7}, "starts_in_the_search": 10809, "series": ["SiF–OSi(OH)₃, with F or OSi(OH)₃ on the centre, in which what changes is the number of OSi(OH)₃ groups on the centre", "Si(OSi(OH)₃)F₂–OSi(OH)₃ with each etchant"], "structures_ang": {"the separate cluster": ["O 1.713 0.472 -1.101", "Si 1.113 -1.050 -1.249", "O 2.067 -2.066 -2.074", "O -0.314 -1.092 -2.022", "O 0.940 -1.526 0.313", "Si 0.172 -1.284 1.698", "F -0.730 -2.546 2.050", "F 1.230 -1.191 2.881", "O -0.737 0.033 1.668", "Si -1.156 1.377 0.821", "O -2.109 2.353 1.693", "O 0.155 2.267 0.473", "O -1.874 0.751 -0.518", "H 1.961 0.957 -1.905", "H 2.995 -2.182 -1.819", "H -1.013 -0.510 -1.654", "H -2.981 2.052 1.988", "H 0.835 1.824 -0.079", "H -2.266 1.359 -1.166"], "the reactants' complex": ["O -1.169 -0.714 4.097", "Si -0.960 -0.370 2.521", "O -0.699 -1.703 1.610", "O -2.208 0.507 1.980", "O 0.441 0.480 2.491", "Si 1.720 1.132 1.807", "F 2.882 1.288 2.881", "F 1.378 2.634 1.365", "O 2.261 0.339 0.534", "Si 2.138 -0.935 -0.497", "O 1.572 -2.247 0.260", "O 3.654 -1.170 -1.027", "O 1.099 -0.533 -1.700", "F -2.045 1.397 -0.473", "O -0.308 2.995 -0.947", "O -1.501 -0.676 -1.701", "O 1.246 1.941 -2.753", "O -2.454 -2.611 -0.216", "H -1.914 -1.268 4.374", "H -1.415 -2.062 1.025", "H -2.186 0.862 1.053", "H 0.736 -2.146 0.782", "H 3.829 -1.810 -1.733", "H 1.214 0.343 -2.156", "H -1.078 2.287 -0.723", "H -1.763 0.189 -1.202", "H 0.301 2.608 -1.665", "H 0.237 3.119 -0.146", "H -0.489 -0.717 -1.687", "H -1.867 -1.457 -1.174", "H 2.138 2.328 -2.751", "H 0.919 2.041 -3.663", "H -3.410 -2.546 -0.051", "H -2.299 -3.522 -0.518"], "saddle 1": ["O -3.038 1.862 0.165", "Si -2.690 0.825 1.364", "O -3.818 0.954 2.529", "O -2.672 -0.755 0.895", "O -1.178 1.102 1.891", "Si 0.224 0.565 2.473", "F 1.285 1.655 2.965", "F -0.230 0.070 3.962", "O 0.813 -0.822 1.889", "Si 0.697 -2.042 0.828", "O 2.155 -2.059 0.076", "O -0.472 -1.750 -0.278", "O 0.337 -3.451 1.548", "F 0.984 1.396 0.536", "O -0.743 1.999 -1.285", "O 2.859 0.405 -0.617", "O -0.315 -0.232 -2.417", "O 2.179 0.170 -3.165", "H -2.296 2.030 -0.468", "H -4.129 1.831 2.802", "H -3.504 -1.190 0.652", "H 2.410 -2.794 -0.505", "H -1.358 -1.470 0.078", "H 0.872 -3.776 2.288", "H 2.052 0.888 -0.114", "H -0.057 1.894 -0.566", "H -0.502 2.788 -1.795", "H -0.541 0.701 -2.023", "H 2.661 0.413 -1.603", "H 2.782 -0.557 -0.355", "H 0.632 -0.159 -2.756", "H -0.321 -0.869 -1.634", "H 2.654 -0.557 -3.602", "H 2.267 0.936 -3.758"], "intermediate 1": ["O -0.108 0.330 -3.100", "Si -0.728 -0.956 -2.280", "O -2.157 -0.588 -1.551", "O -0.904 -2.148 -3.370", "O 0.303 -1.242 -1.103", "Si 1.280 -1.631 0.152", "F 0.293 -2.940 0.618", "F 2.512 -2.666 -0.078", "O 1.065 -0.907 1.617", "Si 1.020 0.573 2.283", "O 0.680 0.473 3.871", "O 2.425 1.378 2.058", "O -0.247 1.406 1.647", "F 2.395 -0.344 -0.326", "O -2.356 0.004 0.998", "O 1.703 1.655 -1.785", "O -1.892 -2.229 2.082", "O 0.405 3.257 -0.225", "H -0.495 0.644 -3.932", "H -2.960 -0.444 -2.077", "H -1.388 -2.956 -3.139", "H 1.225 -0.091 4.441", "H 2.933 1.144 1.264", "H -0.058 2.119 0.984", "H -1.122 -2.590 1.588", "H -2.311 -0.171 0.008", "H -1.566 0.593 1.238", "H 0.945 3.983 0.130", "H 1.008 1.226 -2.384", "H 2.048 0.912 -1.203", "H -2.205 -0.921 1.462", "H -2.608 -2.873 1.964", "H -0.347 3.683 -0.670", "H 1.213 2.318 -1.180"], "saddle 2": ["O -2.824 1.963 0.486", "Si -2.429 0.810 1.560", "O -3.167 1.129 2.975", "O -2.886 -0.705 1.107", "O -0.821 0.633 1.676", "Si 0.663 1.308 1.580", "F 0.183 2.783 2.198", "F 1.746 1.110 2.769", "O 1.285 -0.282 0.850", "Si 0.579 -1.783 0.881", "O 0.294 -2.108 2.446", "O 1.587 -2.817 0.129", "O -0.763 -1.847 -0.056", "F 1.163 2.020 0.200", "O -1.065 1.980 -1.644", "O 3.173 -0.035 -0.644", "O -0.602 -0.478 -2.294", "O 1.917 -0.612 -2.972", "H -2.273 2.033 -0.330", "H -3.180 2.036 3.315", "H -3.811 -0.908 0.902", "H -0.144 -2.936 2.696", "H 2.490 -2.940 0.457", "H -1.620 -1.539 0.343", "H 3.867 -0.689 -0.459", "H -0.232 2.343 -1.294", "H -1.303 2.541 -2.402", "H -0.796 0.495 -2.048", "H 2.210 -0.174 0.164", "H 2.811 -0.251 -1.546", "H 0.370 -0.534 -2.588", "H -0.698 -1.037 -1.457", "H 2.133 -0.010 -3.704", "H 2.142 -1.500 -3.297"], "intermediate 2": ["O -2.230 -1.074 0.697", "Si -2.504 0.446 1.280", "O -2.816 1.437 0.040", "O -3.843 0.525 2.205", "O -1.217 0.888 2.170", "Si 0.322 1.288 2.451", "F 0.061 2.172 3.816", "F 1.275 0.229 3.221", "O 0.886 0.275 0.852", "Si 1.300 -1.335 0.706", "O 1.135 -1.731 -0.866", "O 0.149 -2.098 1.573", "O 2.819 -1.647 1.163", "F 0.954 2.538 1.648", "O -1.298 1.122 -2.222", "O 1.207 1.572 -1.336", "O -1.355 -1.370 -1.790", "O 2.639 -0.385 -2.609", "H -1.528 -1.603 1.143", "H -2.289 1.382 -0.793", "H -3.825 0.149 3.098", "H 1.743 -1.321 -1.545", "H 0.271 -3.011 1.875", "H 3.132 -1.390 2.045", "H 1.600 2.456 -1.257", "H -0.375 1.414 -2.004", "H -1.531 1.510 -3.080", "H -1.332 -0.375 -2.092", "H 1.006 0.848 0.005", "H 1.824 1.031 -1.887", "H -0.407 -1.598 -1.541", "H -1.848 -1.347 -0.912", "H 2.470 -0.552 -3.551", "H 3.603 -0.444 -2.504"], "saddle 3": ["O -1.894 -0.694 0.513", "Si -2.198 0.810 1.105", "O -2.556 1.783 -0.140", "O -3.433 0.827 2.168", "O -0.924 1.326 1.967", "Si 0.567 1.642 2.453", "F 0.243 2.617 3.721", "F 1.329 0.522 3.322", "O 1.254 0.395 0.877", "Si 1.689 -1.197 0.949", "O 2.086 -1.729 -0.540", "O 0.313 -1.935 1.431", "O 2.963 -1.464 1.915", "F 1.434 2.720 1.644", "O -1.033 1.433 -2.384", "O 1.513 1.614 -1.410", "O -1.650 -1.055 -2.075", "O 0.337 -2.556 -2.497", "H -1.183 -1.240 0.930", "H -2.023 1.732 -0.972", "H -4.316 0.563 1.869", "H 2.985 -1.603 -0.884", "H 0.308 -2.871 1.688", "H 2.977 -1.079 2.805", "H 1.847 2.519 -1.293", "H -0.087 1.570 -2.130", "H -1.185 1.934 -3.201", "H -1.387 -0.110 -2.344", "H 1.361 0.874 -0.009", "H 2.167 1.171 -1.977", "H -0.840 -1.689 -2.251", "H -1.785 -0.999 -1.076", "H 0.123 -3.494 -2.373", "H 0.999 -2.337 -1.800"], "the products' complex": ["O -0.560 -2.454 -0.198", "Si -0.905 -1.921 1.289", "O -1.094 -3.278 2.161", "O 0.268 -0.977 1.924", "O -2.295 -1.042 1.296", "Si -3.480 -0.263 0.594", "F -4.860 -0.920 1.041", "F -3.488 -0.355 -0.988", "O -1.135 1.100 -0.363", "Si -0.430 1.020 -1.809", "O -1.402 1.503 -3.021", "O -0.085 -0.560 -2.160", "O 0.963 1.887 -1.709", "F -3.600 1.248 1.049", "O 2.531 -1.444 -1.587", "O 0.079 1.668 1.932", "O 2.456 1.916 0.607", "O 2.641 -0.645 0.817", "H -0.395 -1.807 -0.919", "H -1.228 -3.217 3.119", "H 0.116 0.001 2.054", "H -1.768 2.400 -3.019", "H -0.375 -0.929 -3.010", "H 1.517 1.986 -2.500", "H -0.687 1.432 0.459", "H 2.658 0.376 0.751", "H 2.570 -2.411 -1.663", "H 1.764 -0.873 1.255", "H 0.984 1.969 1.688", "H -0.258 2.269 2.613", "H 3.238 2.489 0.614", "H 2.019 2.031 -0.271", "H 2.608 -1.008 -0.156", "H 1.632 -1.192 -1.891"], "saddle 4": ["O 0.154 -2.840 -0.902", "Si -0.478 -2.351 0.513", "O -0.807 -3.648 1.443", "O 0.654 -1.483 1.326", "O -1.820 -1.461 0.293", "Si -2.573 -0.135 -0.279", "F -4.099 -0.655 0.120", "F -2.965 -0.078 -1.858", "O -0.921 0.635 -0.813", "Si -0.200 0.537 -2.286", "O -0.798 1.700 -3.242", "O -0.360 -0.971 -2.906", "O 1.400 0.717 -1.962", "F -2.720 1.166 0.674", "O -0.190 0.409 3.041", "O 0.091 1.972 0.934", "O 2.902 1.845 1.474", "O 2.625 -0.298 0.147", "H 0.030 -2.278 -1.698", "H -1.450 -4.303 1.131", "H 0.352 -0.851 2.031", "H -0.538 1.765 -4.174", "H -1.182 -1.222 -3.356", "H 2.026 0.882 -2.686", "H -0.415 1.304 0.033", "H 2.818 0.553 0.709", "H 0.357 0.595 3.823", "H 1.884 -0.807 0.627", "H -0.389 2.813 1.021", "H -0.048 1.465 1.791", "H 2.014 2.209 1.281", "H 3.534 2.469 1.082", "H 2.211 0.042 -0.702", "H -1.097 0.303 3.372"]}, "run_times": ["search by a learned potential (OrbMol-v2) plus a model of solvation (34 atoms): 1,638 s on 32 vCPUs (AMD EPYC).", "convergence of saddles, with the descents to their ends, by B3LYP-D4 in C-PCM water, in PySCF, 4 runs (34 atoms): 977 to 1,529 s each on 16 vCPUs (AMD EPYC, Intel Xeon).", "relaxation of the lowest candidates by B3LYP-D4 in C-PCM water, in PySCF, 4 runs (34 atoms): 687 to 1,108 s each on 16 vCPUs (AMD EPYC, Intel Xeon).", "vibrations by B3LYP-D4 in C-PCM water, in PySCF, 16 runs (34 atoms): 641 to 1,230 s each on 32 vCPUs (AMD EPYC, Intel Xeon).", "search by a learned potential (OrbMol-v2) plus a model of solvation, 3 runs (12 to 19 atoms): 83 to 392 s each on 16 vCPUs (AMD EPYC, Intel Xeon).", "relaxation of the lowest candidates by B3LYP-D4 in C-PCM water, in PySCF (19 atoms): 353 s on 8 vCPUs (Intel Xeon).", "vibrations by B3LYP-D4 in C-PCM water, in PySCF, 2 runs (12 to 19 atoms): 113 to 598 s each on 16 vCPUs (AMD EPYC, Intel Xeon).", "relaxation of the lowest candidates by B3LYP-D4 in C-PCM water, in PySCF, 4 runs (2 to 15 atoms): 12 to 435 s each on 4 vCPUs (AMD EPYC, Intel Xeon).", "vibrations by B3LYP-D4 in C-PCM water, in PySCF, 3 runs (2 to 15 atoms): 7 to 311 s each on 4 vCPUs (AMD EPYC).", "search by a learned potential (OrbMol-v2) plus a model of solvation, 2 runs (2 to 9 atoms): 11 to 208 s each on 4 vCPUs (AMD EPYC).", "def2-TZVPD single points in PySCF, in four functionals in SMD water, and in ωB97M-V also in C-PCM and a vacuum, 8 runs (34 atoms): 614 to 1,010 s each on 16 vCPUs (AMD EPYC, Intel Xeon).", "def2-TZVPD single points in PySCF, in four functionals in SMD water, and in ωB97M-V also in C-PCM and a vacuum, 5 runs (2 to 19 atoms): 11 to 899 s each on 4 vCPUs (AMD EPYC, Intel Xeon)."]}